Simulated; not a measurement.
{"formula": "BaGeTe2", "space_group": "C2/c", "property": "effective masses", "method": {"name": "r²SCAN+rVV10 without spin–orbit coupling or phonons, as the bare bands' conductivity masses, averaged over each edge's carriers at 300 K", "program": "The DFT code and BoltzTraP2 26.3.1", "known_error": "In our tests against HSE06 with spin–orbit coupling, r²SCAN's mean masses were 8% off for the electrons of 12 semiconductors and 13% off for the holes of nine, which were mostly too light."}, "notes": ["A carrier's mass is the harmonic mean over directions.", "The distance to the next band is the least at one k-point, among the states within 0.1 eV of the edge.", "Spin–orbit coupling on its heavy atoms can change the masses markedly.", "Coordinates of k are in the reciprocal axes of the conventional cell.", "The remaining notes are on the crystal's structure and ground state.", "The gap in r²SCAN+rVV10 is typically 20 to 30% too narrow, by our tests."], "values": {"electron_mass_mₑ": 0.61, "electron_masses_by_direction_mₑ": {"at 15° from a": 0.37, "along b": 0.56, "at 15° from the normal to the ab plane": 2.4}, "electron_density_of_states_mass_mₑ": 1.2, "effective_density_of_conduction_states_at_300_K_per_cm3": 3.2e+19, "conduction_bottom_at": "near k = (0.92, 0, −0.58)", "distance_to_the_next_conduction_band_eV": 0.0, "hole_mass_mₑ": 0.46, "hole_masses_by_direction_mₑ": {"at 12° from the normal to the ab plane": 0.17, "at 12° from a": 2.0, "along b": 5.7}, "hole_density_of_states_mass_mₑ": 1.7, "effective_density_of_valence_states_at_300_K_per_cm3": 5.5e+19, "valence_top_at": "zone-boundary point k = (0.5, 0.5, 0)", "distance_to_the_next_valence_band_eV": 0.03}, "structure": {"cell": {"a": 9.055, "b": 10.294, "c": 7.645, "beta": 121.36}, "sites": [["Ba", "4e", 0, 0.1373, 0.25], ["Ge", "4e", 0, 0.5649, 0.25], ["Te", "8f", 0.223, 0.396, 0.2202]], "relaxed_in": "r²SCAN+rVV10", "starting_structure": "a calculated one from the Alexandria database"}, "ground_state": {"method": "r²SCAN+rVV10", "program": "dft", "energy_above_hull_meV_per_atom": 141, "magnetic_order": "none"}, "run_times": {"this_property": ["r²SCAN+rVV10 single point with band energies, 6 runs (8 atoms, 36 k-points): from 7 s (bands at 52 k-points) to 19 s (bands at 320 k-points) on 16 vCPUs (AMD EPYC), summing to 72 s.", "r²SCAN+rVV10 single point with band energies (8 atoms, 36 k-points, bands at 1 k-point): 11 s on 4 vCPUs (AMD EPYC).", "BoltzTraP2, band interpolation and Boltzmann transport (8 atoms, 5 bands, 815 irreducible k-points): 30 s on 4 vCPUs (AMD EPYC).", "Together these used 22 vCPU-minutes."]}}